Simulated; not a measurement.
{"formula": "GeSe2", "space_group": "I-42d", "property": "point defect", "of": {"defect": "Se on Ge's site"}, "method": {"name": "r²SCAN+rVV10 supercell at one k-point, searched from several starting structures in PBEsol, corrected for its size, and set against HSE06's band edges, with the energies of the states that are stable or nearly so from a larger supercell of 96 atoms", "program": "VASP 6.6.1, with our DFT code for the band edges and the permittivity, and pydefect 0.10.1 for the correction", "known_error": "This sort of defect wasn't checked systematically, but donors' levels deeper than 0.1 eV were 0.4 eV from measured ones on average, and anion vacancies' 0.6 eV; formation energies were 0.5 eV off for Schottky and Frenkel pairs, nearly all in halides, and a like calculation of neutral oxygen vacancies was 0.8 eV off; those tests had no larger supercell."}, "notes": ["Charges from +2 to −2 were calculated, in a supercell of 48 atoms whose images lie 11.6 Å apart. There, at one mean-value k-point, away from Γ, VASP relaxed 13 defect structures with PBEsol, and then, with r²SCAN+rVV10, the best at each charge that the defect held. A relaxation stops, often at its first step in the second functional, once it is predicted to gain under 4 meV more in the first or 8 meV in the second, and that gain is counted. One that runs out of steps may have up to 50 meV left. The size correction (after Kumagai and Oba) uses a static permittivity of 9.4 to 10.5 by axis.", "Only the nearest neighbours are listed, so longer bonds may be left out.", "The remaining notes are on the crystal's structure and ground state.", "The gap in r²SCAN+rVV10 is typically 20 to 30% too narrow, by our tests."], "values": {"host_band_gap_eV": 2.37, "stable_charges": [2, 0, -1, -2], "transition_levels": [{"charges": "+2/0", "above_valence_band_eV": 0.45, "below_conduction_band_eV": 1.92}, {"charges": "0/-1", "above_valence_band_eV": 1.47, "below_conduction_band_eV": 0.9}, {"charges": "-1/-2", "above_valence_band_eV": 1.84, "below_conduction_band_eV": 0.53}], "formation_energy_with_fermi_level_at_valence_band_top_eV": {"+2": 0.59, "+1": 1.24, "0": 1.49, "-1": 2.96, "-2": 4.8}, "formation_energy_with_fermi_level_in_mid_gap_eV": 1.49, "growth_for_these_energies": {"favours_the_defect": "most", "chemical_potentials_from_elements_at_0_K_eV": {"Se": 0.0, "Ge": -0.9}, "in_equilibrium_with": ["elemental Se"]}, "opposite_growth": {"chemical_potentials_from_elements_at_0_K_eV": {"Se": -0.42, "Ge": -0.06}, "in_equilibrium_with": ["solid GeSe from Alexandria"], "adds_to_formation_energy_eV": 1.26}, "unpaired_electrons": {"+2": 0, "0": 0, "-1": 1, "-2": 0}, "capture_of_a_carrier": {"charge_before": -1, "captures": "hole", "zero_phonon_line_eV": 1.47, "relaxation_energy_eV": 0.52, "mean_phonon_energy_meV": 14, "huang_rhys_factor": 37.6, "classical_barrier_to_nonradiative_capture_eV": 0.43, "emission_peak_if_radiative_eV": 0.95, "emission_width_at_300_K_eV": 0.39}}, "structure": {"cell": {"a": 5.796, "c": 9.631}, "sites": [["Ge", "4a", 0, 0, 0], ["Se", "8d", 0.2475, 0.25, 0.125]], "relaxed_in": "r²SCAN+rVV10", "starting_structure": "a calculated one from the Materials Project"}, "ground_state": {"method": "r²SCAN+rVV10", "program": "our DFT code", "energy_above_hull_meV_per_atom": 0, "magnetic_order": "none"}, "notes_on_the_results": {"notes": ["Aligned by the mean electrostatic potential, HSE06's valence-band top lies 0.26 eV below r²SCAN+rVV10's, and its conduction-band bottom 0.30 eV above r²SCAN+rVV10's, whose gap is 1.80 eV with the supercell's settings. Unless it is said below, a deep level stays put while those edges move, so its depth changes by that edge's shift.", "With r²SCAN+rVV10, VASP also relaxed the states that are stable or nearly so in a larger supercell, of 96 atoms whose images lie 15.1 Å apart, and corrected them likewise. That changed their energies by −0.13 eV at +2, 0.00 eV at +1, −0.05 eV at 0, −0.04 eV at −1 and −0.07 eV at −2. The results include those changes, while the structures, the relaxation that follows a capture and any other state's energy are the first cell's. Counting from the valence-band top, the first cell alone gave (+2/0) at 0.41 eV; (0/−1) at 1.46 eV; (−1/−2) at 1.87 eV.", "The level (+2/0) takes more than one electron at once (negative U), and there the charge +1 lies 0.20 eV higher.", "At a charge of +2, it has 3 Se at 2.35 to 2.84 Å, where Ge had 4 Se at 2.37 Å, and one Se atom has moved 0.9 Å away from the defect's site. At a charge of 0, it has 4 Se at 2.42 to 2.69 Å, where Ge had 4 Se at 2.37 Å, and lies 0.3 Å off the site. At a charge of −1, with one unpaired electron and 80% of the atoms' spin on two Se, it has 4 Se at 2.41 to 2.92 Å, where Ge had 4 Se at 2.37 Å, and lies 0.5 Å off the site. At a charge of −2, it has 3 Se at 2.39 to 2.76 Å, where Ge had 4 Se at 2.37 Å, and lies 0.5 Å off the site.", "At a charge of −1 the defect can capture a hole from the valence-band top, which frees 1.47 eV. The atoms then move, by 6.3 amu^½ Å in mass-weighted distance, and give 0.52 eV to phonons, so the emission peaks at 0.95 eV. Of that relaxation, 0.07 eV is the correction for the cell's size, mostly for the ions' polarisation beyond it. The motion and its forces are only those within the cell. By the forces that set off that motion, the phonons' mean energy is 14 meV, and so the Huang–Rhys factor is 38. That makes the band 0.20 eV wide at half its height in the cold, and 0.39 eV at 300 K. The two states' parabolas cross 0.43 eV up, which is the classical barrier to capture without light. Any error in HSE06's gap passes into these energies. Stiff modes rule the phonons' mean energy, so the Huang–Rhys factor is a lower bound. In our tests in GaN, this method's emission peaks were 0.15 to 0.9 eV too low."]}, "run_times": {"this_property": ["Our DFT code, r²SCAN single point, 2 runs (6 atoms): 5 s (75 k-points) and 11 s (245 k-points) on 4 vCPUs (Intel Xeon 6975P-C).", "Our DFT code, r²SCAN single point with band energies, 3 runs (6 atoms): from 4 s (5×5×5 k-mesh, bands at 4 k-points) to 8 s (75 k-points, bands at 29 k-points) on 4 vCPUs, summing to 18 s.", "Our DFT code, HSE06 single point with band energies (6 atoms, 75 k-points, bands at 8 k-points): 40 s on 16 vCPUs (AMD EPYC).", "Our DFT code, r²SCAN DFPT Γ-point phonons, permittivity and Born charges with their ground state (6 atoms, 5×5×5 k-mesh, 5×5×5 k-mesh for the density and further k-points of its own for the field's response): 64 s on 4 vCPUs (Intel Xeon 6975P-C).", "pydefect, finite-size charge corrections, 19 runs: 2 s each on 4 vCPUs, summing to 38 s.", "Its runs, timed or not, include those on the perfect crystal, and any on an element, but not those behind its hull of competing phases."]}}